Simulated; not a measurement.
{"film": "amorphous InGaZnO₄", "defect": "one H in an oxygen vacancy", "method": "Plane-wave PAW DFT in VASP 6.6.1, with the potentials In_d, Ga_d_GW, Zn, O and H, at 450 eV, in a periodic amorphous cell of about 72 metal atoms, made self-consistent at the one k-point (¼, ¼, ¼). Each run begins with a rough one in PBEsol, which in a charged cell gives a BRMIX warning, as it starts from neutral atoms. Every run is a single point at a structure that r²SCAN relaxed in our DFT code, in a cell that a learned potential had quenched. A defect's structure is a minimum from a search about one site. It needn't be the lowest there, nor its charge the stable one. The cell has one defect for about 100 O, and a uniform background cancels any charge. Its O are matched to the perfect film's by the least movement, which also names any vacant site, and a distance from the defect is from the nearest of that site and its H. r²SCAN and LAK are meta-GGAs, and HSE06 is a screened hybrid. A quadrupole coupling, as NMR sees it, is C_Q = eQV_zz/h, where V_zz is the largest principal value in size of the electric field gradient at the nucleus, with the atoms at rest and no spin. η is that tensor's asymmetry, from 0 to 1, and near 1 the sign of C_Q means little. Q is 2.85783 for ²H, −25.58 for ¹⁷O, 772 for ¹¹⁵In, 107 for ⁷¹Ga and 122 for ⁶⁷Zn, in mb (Pyykkö, Mol. Phys. 116, 1328, 2018), the last good to 8%. The cores are frozen, so their polarisation is left out. The atoms described are any H, any hydroxyl's O, the nearest metal to any H on metal and, where electrons are trapped, the nearby metal or pair of metals whose spheres gain most s electrons in r²SCAN. Beside an H, those must also match the metals that hold the electrons in our DFT code. If that leaves no O or no metal, the most changed one is added, which is that within 4 Å whose 1s level the defect moves most, up or down. In, Ga and Zn count as bonded to O within 2.65, 2.35 and 2.5 Å, and to H within 2.45, 2.2 and 2.25, and H to O within 1.3.", "film's_making": "The film is modelled by 8 cubic, periodic and stoichiometric cells of 168 atoms, with no surface and no hydrogen of their own. A learned potential cooled each from a melt, at 10 K/ps from 1,900 to 700 K, at no pressure. r²SCAN relaxed the cells to zero pressure, though a cube keeps a shear stress of about 1 GPa, and aged them: it put a vacancy (neutral, and +2) or a proton at each O, or a hydride beside each metal atom, relaxed, undid that and relaxed again, and kept any form that was over 0.04 eV lower with no O–O or metal–metal bond. A wider search can still find lower ones. A sputtered or ALD film isn't made so, and its structure may differ.", "known_errors": "Against PySCF's r²SCAN with all electrons in 11 small molecules, the gradients at In, Ga and Zn were on average 10 to 12% too small with the usual potentials, and 2 to 4% with semicore ones, which free the next s and p shells. With either they were about 4% too small at O, and 3% too large at H. In four cells of amorphous InGaZnO₄, semicore potentials raised In's by 10%, Ga's by 9% and Zn's by 4%. No value here is corrected for that. In five defects' cells with the usual potentials, a cutoff of 600 eV or four k-points moved an element's in r²SCAN by under 1% on average. No larger cell was tried, and no second code has repeated a film.", "lab_check": "Against seven measured couplings of Zn, Ga and O in crystalline oxides and hydroxides, r²SCAN's median miss was 20%, which misses our bar of 15%, LAK's 20% and HSE06's 18%. r²SCAN's were 20 to 26% too small at three Ga, 43% at the one Zn, and up to 17% too large at three O. With semicore potentials, which we tried afterwards, its median miss was 18%. We found none at In or H, or in a film.", "series": "Quadrupole couplings: single H atoms in oxygen vacancies in amorphous InGaZnO₄", "cell": {"name": "cell 1, site 98, from a later search", "atoms_with_no_defect": "In24 Ga24 Zn24 O96", "side_Å": 12.93, "film's_density_g/cm³": 5.84}, "charge": "−1", "hydrogen_is": "H on metal", "metals_about_the_vacant_site_in_the_perfect_film": "InGaZn", "atoms_within_4_Å_of_the_defect_or_described_below,_by_their_numbers_in_this_cell,_xyz_in_Å": "the vacant site: -0.96 -1.09 1.29; H 167: 0.00 0.00 0.00; Ga 42: -1.08 -0.48 -0.96; Zn 59: 0.42 -1.01 2.30; In 15: -1.29 -2.92 1.46; O 111: 1.94 -0.26 1.25; Ga 31: -3.19 -0.88 2.57; O 158: -0.45 2.45 0.85; O 125: 1.64 -1.25 -1.67; O 112: -1.87 -2.12 -1.09; O 140: -2.73 0.85 2.10; O 162: -2.67 0.55 -0.76; Zn 63: 1.11 0.38 -2.58; O 130: -3.73 -1.78 1.09; O 165: -0.84 0.15 -2.75; O 150: -0.11 0.69 3.43; Ga 35: 0.73 2.80 -0.46; Ga 39: 2.72 -1.10 -0.22; O 78: 1.83 1.85 -1.54; Ga 41: -1.16 1.80 2.38; O 163: -2.34 -1.45 4.10; O 108: 0.20 -4.09 0.48; O 124: 1.24 -2.19 3.62; Zn 53: -3.88 -1.12 -0.83; In 3: -2.31 1.75 -2.46; O 96: -0.85 -4.38 3.21; O 144: -2.83 -4.45 1.43; O 72: -0.71 3.52 -1.43", "about_this_form": ["In r²SCAN this form's highest filled level lies over the conduction edge or within 0.3 eV of it, so in a larger cell the band may take its electrons.", "Its H is bonded as at charge +1, and metals nearby trap the two further electrons. Except in Ga-rich films with no In, such forms nearly always lie over their site's form at +1 in HSE06, even with the Fermi level at the conduction edge."], "nuclei": [{"nucleus": "²H of atom 167", "is": "an H on metal", "neighbours_(and_how_many_O_each_metal_has)": "Ga at 1.52 Å (3 O); nearest O at 2.32 and 2.63 Å", "C_Q_MHz": {"r²SCAN": 0.083, "LAK": 0.086, "HSE06": 0.083}, "η": {"r²SCAN": 0.05, "LAK": 0.05, "HSE06": 0.06}}, {"nucleus": "¹⁷O of atom 165", "is": "the most changed O within 4 Å", "neighbours_(and_how_many_O_each_metal_has)": "Ga at 1.91 Å (3 O), Zn at 1.97 Å (4 O), In at 2.20 Å (6 O), Zn at 2.24 Å (5 O)", "from_the_defect_Å": 2.88, "in_the_perfect_film": "Ga at 1.86 Å (5 O), Zn at 1.89 Å (4 O), In at 2.09 Å (5 O)", "moved_from_there_Å": 0.73, "in_the_perfect_film_in_r²SCAN": {"C_Q_MHz": 4.49, "η": 0.59}, "C_Q_MHz": {"r²SCAN": -1.5, "LAK": -1.39, "HSE06": -1.59}, "η": {"r²SCAN": 0.81, "LAK": 0.8, "HSE06": 0.88}}, {"nucleus": "⁷¹Ga of atom 42", "is": "the nearest metal to an H on metal", "neighbours": "O at 1.83, 1.90 and 1.91 Å; H at 1.52 Å; nearest metal Zn at 2.85 Å", "from_the_defect_Å": 1.52, "in_the_perfect_film": "O at 1.86, 1.88, 1.89, 2.09 and 2.11 Å; nearest metal Zn at 2.96 Å", "moved_from_there_Å": 0.59, "in_the_perfect_film_in_r²SCAN": {"C_Q_MHz": -26.6, "η": 0.21}, "C_Q_MHz": {"r²SCAN": -36.3, "LAK": -36.4, "HSE06": -37.0}, "η": {"r²SCAN": 0.42, "LAK": 0.42, "HSE06": 0.43}}, {"nucleus": "¹¹⁵In of atom 15", "is": "a metal with a share of the trapped electrons", "neighbours": "O at 2.14, 2.18 and 2.33 Å; nearest metal Zn at 2.70 Å", "from_the_defect_Å": 1.86, "in_the_perfect_film": "O at 2.07, 2.11, 2.12, 2.25, 2.30 and 2.41 Å; nearest metal Ga at 3.04 Å", "moved_from_there_Å": 0.62, "s_electrons_gained_in_r²SCAN": 0.2, "in_the_perfect_film_in_r²SCAN": {"C_Q_MHz": 266, "η": 0.55}, "C_Q_MHz": {"r²SCAN": -345, "LAK": -361, "HSE06": -373}, "η": {"r²SCAN": 0.72, "LAK": 0.67, "HSE06": 0.68}}], "other_atoms_within_4_Å": {"columns": "the atom (and its neighbours), its distance from the defect in Å, C_Q in MHz in the perfect film in r²SCAN, the same here in r²SCAN, LAK and HSE06, and η here in r²SCAN", "rows": ["Zn 59 (3 O, was 4 O) 1.72 15.3 10.5 11.0 11.2 0.57", "O 111 (InGaZn) 2.32 5.22 5.55 5.18 5.77 0.13", "Ga 31 (4 O) 2.59 18.9 -19.2 -19.3 -20.3 0.58", "O 158 (InGa2, was Ga3) 2.63 6.05 5.51 5.17 5.72 0.69", "O 125 (GaZn2) 2.66 3.90 4.47 4.07 4.63 0.85", "O 112 (Ga2Zn, was InGa2Zn) 2.75 -3.41 -3.77 -3.55 -3.98 0.59", "O 140 (InGa2, was InGa2Zn) 2.75 3.98 4.73 4.48 4.92 0.55", "O 162 (In2GaZn) 2.82 -1.84 3.61 3.39 3.77 0.16", "Zn 63 (4 O) 2.84 -11.8 9.9 10.0 10.0 0.70", "O 130 (GaZn2, was InGaZn2) 2.86 -3.56 4.31 4.13 4.53 0.97", "O 150 (In2GaZn) 2.91 1.75 -1.59 -1.55 -1.67 0.77", "Ga 35 (4 O) 2.93 14.3 -21.1 -21.2 -22.1 0.65", "Ga 39 (4 O) 2.94 13.0 -13.4 -13.4 -14.0 0.76", "O 78 (InGaZn) 3.02 -4.50 5.15 4.75 5.39 0.78", "Ga 41 (4 O) 3.10 -8.0 -13.2 -13.1 -13.8 0.40", "O 163 (InGaZn, was In2GaZn) 3.15 -2.14 -2.75 -2.57 -2.87 0.71", "O 108 (InGaZn) 3.31 5.27 4.61 4.29 4.78 0.86", "O 124 (In2Zn) 3.38 5.50 5.23 4.80 5.53 0.47", "Zn 53 (5 O) 3.61 -19.9 -15.1 -15.3 -15.7 0.79", "In 3 (6 O, was 5 O) 3.81 -161 205 204 216 0.42", "O 96 (In3Zn) 3.81 -2.09 -2.94 -2.67 -3.21 0.81", "O 144 (In2Zn2) 3.85 -2.95 -1.71 -1.75 -1.77 0.66", "O 72 (In3Ga, was In2Ga) 3.87 4.20 2.11 1.90 2.27 0.18"]}, "run_times": ["r²SCAN ground state, with core levels and field gradients, in VASP, 2 runs (168 atoms): 577 to 703 s each on 16 vCPUs (AMD EPYC).", "LAK ground state, with core levels and field gradients, in VASP (168 atoms): 525 s on 16 vCPUs (AMD EPYC).", "HSE06 ground state, with core levels and field gradients, in VASP (168 atoms): 3,565 s on 16 vCPUs (AMD EPYC)."]}